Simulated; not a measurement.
{"film": "amorphous Ga–Zn oxide (Ga:Zn = 2:1)", "defect": "one added H", "method": "Plane-wave PAW DFT in VASP 6.6.1, with the potentials In_d, Ga_d_GW, Zn, O and H, at 450 eV, in a periodic amorphous cell of about 72 metal atoms, made self-consistent at the one k-point (¼, ¼, ¼). Each run begins with a rough one in PBEsol, which in a charged cell gives a BRMIX warning, as it starts from neutral atoms. Every run is a single point at a structure that r²SCAN relaxed in our DFT code, in a cell that a learned potential had quenched. A defect's structure is a minimum from a search about one site. It needn't be the lowest there, nor its charge the stable one. The cell has one defect for about 100 O, and a uniform background cancels any charge. Its O are matched to the perfect film's by the least movement, which also names any vacant site, and a distance from the defect is from the nearest of that site and its H. r²SCAN and LAK are meta-GGAs, and HSE06 is a screened hybrid. A shift is a core electron's binding energy, as XPS sees it, less its element's mean in the perfect cell. An initial-state shift has no hole, and is that of the depth of r²SCAN's 1s level, for the metals too. A shift with the hole comes from the cost in total energy of taking an electron from one atom's O 1s, In 3d, Ga 2p or Zn 2p shell and out of the cell, while the valence electrons relax, without spin, and the atoms and the other core electrons are held. That cost less the 1s level's depth is set against its mean over eight O, or two atoms of that metal, drawn at random from the perfect cell, and the difference is added to the initial-state shift. A defect's cell is aligned with the perfect one on the levels of the half of the atoms that lie furthest from the defect. The atoms described are any hydroxyl's O, the nearest metal to any H on metal and, where electrons are trapped, the nearby metal or pair of metals whose spheres gain most s electrons in r²SCAN. Beside an H, those must also match the metals that hold the electrons in our DFT code. If that leaves no O or no metal, the most changed one is added, which is that within 4 Å whose 1s level the defect moves most, up or down. In, Ga and Zn count as bonded to O within 2.65, 2.35 and 2.5 Å, and to H within 2.45, 2.2 and 2.25, and H to O within 1.3.", "film's_making": "The film is modelled by 8 cubic, periodic and stoichiometric cells of 168 atoms, with no surface and no hydrogen of their own. A learned potential cooled each from a melt, at 10 K/ps from 1,900 to 700 K, at no pressure. r²SCAN relaxed the cells to zero pressure, though a cube keeps a shear stress of about 1 GPa, and aged them: it put a vacancy (neutral, and +2) or a proton at each O, or a hydride beside each metal atom, relaxed, undid that and relaxed again, and kept any form that was over 0.04 eV lower with no O–O or metal–metal bond. A wider search can still find lower ones. A sputtered or ALD film isn't made so, and its structure may differ.", "known_errors": "An initial-state shift can have the wrong sign beside a defect: in our first 450 or so defects, r²SCAN's hole added 0.4 to 1.0 eV at a hydroxyl, and took 0.3 to 1.0 eV from a metal with trapped electrons, 0.2 ± 0.1 from a hydride's metal and 0.1 ± 0.2 from an O beside a vacancy. Beside a charged defect that was alone, with no free carriers, the shifts would be roughly 0.2 eV higher for each positive charge and lower for each negative one, which can be 100% of them, and that isn't added. The few drawn atoms leave the zero of the shifts with a hole unsure by about 0.04 eV, or 8% of a shift of 0.5 eV. In five defects' cells, a cutoff of 600 eV or four k-points moved r²SCAN's shifts by at most 0.01 eV, or 2% of their mean size. Between gases, such shifts were within about 5% of those of PySCF with all electrons, though each metal had only two or three gases. No larger cell was tried, and no second code has repeated a film.", "lab_check": "Against hydroxyls' measured O 1s shifts in eight crystalline hydroxides and oxyhydroxides, r²SCAN's were 14% (0.16 eV) off on average, mostly too small, which passes our bar of 25%. LAK's and HSE06's were 12% off. In amorphous InGaZnO₄, ZnGa₂O₄ and ZnAl₂O₄, seven separations of O 1s from a metal's line, less the same in that metal's own oxide, were 92% (0.23 eV) off in r²SCAN, which misses that bar, though the sources themselves scatter by 0.1 to 0.3 eV. The shifts of metal–metal bonds in GaSe and InSe had the right sign and were 33% too small, but are too few for a test. No shift at a vacancy or a hydride was checked.", "series": "XPS shifts: added H atoms in amorphous Ga–Zn oxide (Ga:Zn = 2:1)", "cell": {"name": "cell 1, site 101", "atoms_with_no_defect": "Ga48 Zn24 O96", "side_Å": 12.83, "film's_density_g/cm³": 5.08}, "charge": "−1", "hydrogen_is": "a hydroxyl", "atoms_within_4_Å_of_the_defect_or_described_below,_by_their_numbers_in_this_cell,_xyz_in_Å": "H 168: 0.00 0.00 0.00; O 132: -0.54 -0.80 0.00; O 119: -0.47 2.28 -0.26; O 101: -0.46 0.47 2.35; Ga 18: -2.29 -0.42 -0.87; Ga 42: -0.94 -1.34 1.92; Zn 67: -1.57 1.68 1.28; O 76: 0.43 0.62 -2.57; Zn 48: -1.20 1.57 -1.91; O 103: 2.67 -0.58 -1.16; O 77: -2.89 0.21 0.80; Ga 12: 2.13 1.02 -1.96; O 136: -1.25 -3.02 1.05; O 167: 3.13 1.25 1.16; Ga 26: 0.19 -0.99 -3.45; Ga 46: 3.54 -0.39 0.48; Ga 24: 0.87 3.52 -0.30; O 98: 0.73 -2.53 -2.65; O 92: -2.77 -2.14 -1.34; O 142: 2.32 2.72 -1.18; O 149: 2.94 -1.76 1.57; O 144: 0.44 -2.33 2.95; Ga 40: 2.45 -2.41 -1.74; O 116: 1.83 -3.39 -0.24; Ga 41: 0.20 -3.92 0.28", "about_this_form": ["A wider search in r²SCAN has since found a lower form at this site and charge.", "Its H is bonded as at charge +1, and metals nearby trap the two further electrons. Except in Ga-rich films with no In, such forms nearly always lie over their site's form at +1 in HSE06, even with the Fermi level at the conduction edge.", "The film doesn't go back once this defect is undone, so its changes include a lasting rearrangement."], "atoms": [{"line": "O 1s of atom 132", "is": "a hydroxyl's O", "neighbours_(and_how_many_O_each_metal_has)": "Ga at 2.00 Å (3 O), Ga at 2.03 Å (5 O); H at 0.967 Å", "from_the_defect_Å": 0.97, "in_the_perfect_film": "Ga at 1.79 Å (4 O), Zn at 1.88 Å (4 O), Zn at 1.89 Å (4 O)", "moved_from_there_Å": 3.19, "initial-state_shift_in_r²SCAN_eV": 0.13, "of_which_the_change_from_the_perfect_film_eV": 0.88, "shift_with_the_hole_eV": {"r²SCAN": 0.59, "LAK": 0.73, "HSE06": 0.59}}, {"line": "Ga 2p of atom 18", "is": "a metal with a share of the trapped electrons", "neighbours": "O at 1.84, 1.88 and 2.00 Å; nearest metal Zn at 2.49 Å", "from_the_defect_Å": 2.49, "in_the_perfect_film": "O at 1.79, 1.83, 1.86 and 1.95 Å; nearest metal Ga at 3.05 Å", "moved_from_there_Å": 1.12, "s_electrons_gained_in_r²SCAN": 0.08, "initial-state_shift_in_r²SCAN_eV": 0.16, "of_which_the_change_from_the_perfect_film_eV": 0.34, "shift_with_the_hole_eV": {"r²SCAN": -0.34, "LAK": -0.31, "HSE06": -0.33}}, {"line": "Zn 2p of atom 48", "is": "a metal with a share of the trapped electrons", "neighbours": "O at 1.94, 1.97 and 1.99 Å; nearest metal Ga at 2.49 Å", "from_the_defect_Å": 2.74, "in_the_perfect_film": "O at 1.88, 1.91, 1.94 and 1.99 Å; nearest metal Zn at 2.89 Å", "moved_from_there_Å": 0.24, "s_electrons_gained_in_r²SCAN": 0.06, "initial-state_shift_in_r²SCAN_eV": 0.96, "of_which_the_change_from_the_perfect_film_eV": 1.45, "shift_with_the_hole_eV": {"r²SCAN": 0.16, "LAK": 0.09, "HSE06": 0.11}}], "other_atoms_within_4_Å": {"columns": "the atom (and its neighbours), its distance from the defect in Å, its initial-state shift in r²SCAN, and the change in that from the perfect film, in eV", "rows": ["O 119 (GaZn2) 2.35 -0.29 0.16", "O 101 (Ga2Zn) 2.44 -0.53 -0.54", "Ga 42 (5 O, was 4 O) 2.52 -0.18 -0.19", "Zn 67 (4 O) 2.63 -0.35 -0.12", "O 76 (Ga2Zn) 2.67 0.04 0.03", "O 103 (Ga3) 2.96 0.56 0.05", "O 77 (Ga2Zn) 3.00 -0.10 -0.31", "Ga 12 (4 O) 3.07 0.24 0.04", "O 136 (Ga3) 3.43 -0.50 -0.51", "O 167 (Ga2Zn) 3.57 -0.01 0.03", "Ga 26 (4 O) 3.59 -0.17 0.04", "Ga 46 (4 O) 3.60 -0.02 -0.09", "Ga 24 (4 O) 3.64 -0.06 0.12", "O 98 (Ga2Zn) 3.73 -0.30 0.03", "O 92 (Ga2Zn) 3.74 -0.14 0.02", "O 142 (Ga2Zn) 3.76 0.44 0.02", "O 149 (Ga3) 3.77 0.14 -0.08", "O 144 (Ga3) 3.79 0.27 -0.24", "Ga 40 (5 O) 3.85 -0.11 0.04", "O 116 (Ga3) 3.86 -0.18 -0.05", "Ga 41 (4 O) 3.94 -0.24 -0.09"]}, "initial-state_shifts_in_r²SCAN_of_the_cell's_95_O_other_than_a_hydroxyl's": {"mean_change_from_the_perfect_film_of_the_13_within_4_Å_eV": -0.11, "greatest_eV": {"here": 1.04, "at_the_same_sites_in_the_perfect_film": 0.99}, "number_over_+0.8_eV": {"here": 4, "at_the_same_sites_in_the_perfect_film": 5}}, "rough_addition_to_the_shifts_beside_the_defect_if_it_were_alone,_with_no_background_or_free_carriers,_as_a_point_charge_in_the_film's_calculated_static_permittivity_eV": -0.25, "mean_seconds_for_one_hole_on_16_vCPUs,_with_the_last_two_starting_from_r²SCAN's_orbitals": {"the start in PBEsol": 266, "r²SCAN": 330, "LAK": 367, "HSE06": 2815}, "run_times": ["r²SCAN ground state, with core levels and field gradients, in VASP, 2 runs (168 to 169 atoms): 550 to 715 s each on 16 vCPUs (AMD EPYC, Intel Xeon).", "single points with a core hole in r²SCAN, then LAK, then HSE06, in VASP, 3 runs (169 atoms): 3,363 to 4,176 s each on 16 vCPUs (AMD EPYC).", "LAK ground state, with core levels and field gradients, in VASP (169 atoms): 539 s on 16 vCPUs (Intel Xeon).", "HSE06 ground state, with core levels and field gradients, in VASP (169 atoms): 3,163 s on 16 vCPUs (AMD EPYC)."]}